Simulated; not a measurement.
{"formula": "Rb2N2Te", "space_group": "C2/c", "property": "effective masses", "method": {"name": "r²SCAN+rVV10 without spin–orbit coupling or phonons, as the bare bands' conductivity masses, averaged over each edge's carriers at 300 K", "program": "The DFT code and BoltzTraP2 26.3.1", "known_error": "In our tests against HSE06 with spin–orbit coupling, r²SCAN's mean masses were 8% off for the electrons of 12 semiconductors and 13% off for the holes of nine, which were mostly too light."}, "notes": ["A carrier's mass is the harmonic mean over directions.", "The distance to the next band is the least at one k-point, among the states within 0.1 eV of the edge.", "Spin–orbit coupling on its heavy atoms can change the masses markedly.", "Coordinates of k are in the reciprocal axes of the conventional cell.", "The remaining notes are on the crystal's structure and ground state.", "The gap in r²SCAN+rVV10 is typically 20 to 30% too narrow, by our tests.", "With spin–orbit coupling a gap in r²SCAN+rVV10 is usually too narrow, so it needn't be nearer the real one than the gap without."], "structure": {"cell": {"a": 10.422, "b": 6.019, "c": 10.423, "beta": 109.5}, "sites": [["Rb", "8f", 0.1254, 0.2494, 0.1245], ["N", "8f", 0.2313, 0.1753, 0.5188], ["Te", "4e", 0, 0.7496, 0.25]], "relaxed_in": "r²SCAN+rVV10", "starting_structure": "a calculated one from the Alexandria database"}, "values": {"electron_mass_mₑ": 1.6, "electron_masses_by_direction_mₑ": {"along b": 1.6, "at 17° from the normal to the bc plane": 1.6, "at 17° from c": 1.8}, "electron_density_of_states_mass_mₑ": 2.9, "effective_density_of_conduction_states_at_300_K_per_cm3": 1.2e+20, "conduction_bottom_at": "Γ", "distance_to_the_next_conduction_band_eV": 0.0, "hole_mass_mₑ": 2.5, "hole_masses_by_direction_mₑ": {"at 6° from [101]": 2.4, "at 6° from [10−1]": 2.5, "along b": 2.6}, "hole_density_of_states_mass_mₑ": 7.3, "effective_density_of_valence_states_at_300_K_per_cm3": 5e+20, "valence_top_at": "zone-boundary point k = (1, 0, 0)", "distance_to_the_next_valence_band_eV": 0.0}, "ground_state": {"method": "r²SCAN+rVV10", "program": "dft", "energy_above_hull_meV_per_atom": 0, "magnetic_order": "none"}, "notes_on_the_results": {"notes": ["Two bands meet at the conduction bottom, to within 5 meV."]}, "run_times": {"this_property": ["r²SCAN+rVV10 single point with band energies, 5 runs (10 atoms, 32 k-points): from 13 s (bands at 260 k-points) to 24 s (bands at 320 k-points) on 16 vCPUs (Intel Xeon), summing to 81 s.", "r²SCAN+rVV10 single point with band energies (10 atoms, 32 k-points, bands at 24 k-points): 6 s on 4 vCPUs (AMD EPYC).", "BoltzTraP2, band interpolation and Boltzmann transport (10 atoms, 10 bands, 602 irreducible k-points): 30 s on 4 vCPUs (AMD EPYC).", "Together these used 24 vCPU-minutes."]}}